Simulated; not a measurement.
{"formula": "Ce2Rh2Ga", "space_group": "P-1", "property": "Bader charges", "method": {"name": "r²SCAN, with Bader's analysis of the density", "program": "our DFT code", "known_error": "In our tests on over 100 crystals, our DFT code's and VASP's mean charges of an element differed by 0.01 e in the median, and by about 0.3 e at most, in perchlorates, where our DFT code's match a calculation with all the electrons."}, "notes": ["Sites are numbered by element in the order of the structure's list, and are given only where an element's atoms differ by 0.05 e or more.", "A Bader charge is not an oxidation state: in a salt it's usually smaller, and in an alloy it also counts how the atoms share the space.", "Our own script averages the atoms' charges, and gives any maximum of the density on a bond between two like atoms of a non-metal or metalloid to those atoms.", "Electrons between the atoms, as in an electride, count as an atom's unless the density has a maximum there.", "The remaining notes are on the crystal's structure and ground state.", "The crystal's structure is within 0.1 Å of space group C2/m.", "r²SCAN leaves the 4f electron of trivalent Ce at the Fermi level, which can make an insulator a metal. A partly filled 4f shell has several states in r²SCAN, and a calculation can end in one that is up to 0.1 eV per atom above the lowest.", "r²SCAN can give a metal moments that are too large, or that the real one lacks, and can choose the wrong order."], "caution": "The crystal's structure or ground state is in some doubt; see the notes after the results.", "structure": {"cell": {"a": 5.369, "b": 5.387, "c": 7.823, "alpha": 87.48, "beta": 87.24, "gamma": 64.85}, "sites": [["Ce", "2i", 0.1547, 0.1518, 0.5822], ["Ce", "2i", 0.3367, 0.3399, 0.1313], ["Rh", "2i", 0.146, 0.638, 0.7731], ["Rh", "2i", 0.3636, 0.8481, 0.2259], ["Ga", "1a", 0, 0, 0], ["Ga", "1h", 0.5, 0.5, 0.5]], "relaxed_in": "r²SCAN", "starting_structure": "a calculated one from the Open Quantum Materials Database"}, "values": {"mean_charges_e": {"Ce": 1.25, "Rh": -1.12, "Ga": -0.26}, "charges_of_unlike_sites_e": {"Ga1": 0.01, "Ga2": -0.53}, "mean_basin_volumes_Å3": {"Ce": 20.4, "Rh": 21.5, "Ga": 18.5}}, "ground_state": {"method": "r²SCAN", "program": "our DFT code", "energy_above_hull_meV_per_atom": 26, "magnetic_order": "antiferromagnetic", "kind_of_order_is_decided_in_this_method": false}, "notes_on_the_results": {"notes": ["The remaining notes are on the crystal's structure and ground state.", "The crystal's relaxation began in space group Cmce with 10 atoms in the primitive cell, and didn't keep that symmetry.", "The magnetic order is undecided, since the lowest states are too close to rank with confidence."]}, "run_times": {"this_property": ["Our DFT code, r²SCAN single point with Bader charges (20 atoms, 256 k-points, spin-polarised): 10 min on 16 vCPUs (AMD EPYC)."]}}